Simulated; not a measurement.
{"step": "HCOOH* → COOH* + H*", "covered_by": "F*, 14 in the cell, or 12.8 a nm²", "face": "Ir(211)", "about": "Part of a network of reactions for the thermal atomic layer deposition of Ir on itself. The slab was cut from the crystal at rev-vdW-DF2's lattice (a = 3.859 Å), and is 8.5 Å thick, with its lowest 50% of atoms held. It has (111) terraces three atoms wide, between (100) steps. In rev-vdW-DF2's tests of this slab with Cl, CO and an adatom, a finer k-mesh than the energies' moved an energy of adsorption by up to 0.008 eV (0.4%), a wider cell (where the site was the same) by 0.009 eV (0.5%), and more held layers by 0.02 eV (1.2%), where the percentages are of those energies' mean size.", "method": "Plane-wave PAW DFT in our DFT code. rev-vdW-DF2 made the structures and vibrations, from starts that learned potentials proposed, and r²SCAN+rVV10, optB88-vdW and RPBE are single points on those structures. optB88-vdW is close kin to rev-vdW-DF2, so their agreement shows little. RPBE has no dispersion, so it binds large fragments too weakly, to the slab and to each other. A star marks what is adsorbed. Energies are electronic, with no zero-point energy unless they say so. PET-MAD ran with D3 dispersion. The slab is Ir72, with its lowest 36 atoms held, in a cell of 1.09 nm² by 25 Å, with a dipole correction. Its k-mesh is 2×2 shifted for structures and 3×3 shifted for energies, which are extrapolated from a Gaussian smearing of 0.2 eV. Each energy had a search for lower electronic states. rev-vdW-DF2's also tested for a magnet, and the other methods have spin only where it found one. In a bond or a structure the slab's atoms are marked (s) and the layer's (l), and z is from the slab's highest atom under the layer alone. Atoms count as bonded within 1.22 times the sum of their covalent radii plus 0.1 Å, and hollows of different stacking aren't told apart. Wavenumbers are with the slab held still, so by the reduced mass the stretch of a bond to one of its atoms is too low, by up to about half where that atom is much the lighter. The layer is held still too, so the stretch of a heavy atom's bond to one of its light atoms can be several times too low. The layer's copies are spectators, and whatever the equation names is added to them. Every structure has that same count, which stay whole on the slab but are arranged anew, and its energy is taken against the layer alone, as its own search arranged it, which needn't be the lowest way. What is added can squeeze the spectators into the rest of a small cell, which can cost more than on a wide face at this coverage. Only a metal atom that is added, bare or in a complex, may bond to spectators, and not if one of its ligands is their like. Any other bond to one counts as another species, and so as another step. Whether such a layer would form, or last at a process's temperature, isn't tested here. Each reactant and product is at its lowest found, in a cell of its own with the whole layer.", "the_layer_alone_in_rev-vdW-DF2": {"copies_by_their_bonds": {"F to 2 Ir": 8, "F to 1 Ir": 6}}, "search": "The learned potential PET-MAD began 18 scans and 40 guesses with the bonds half made, tried tops in 96 further arrangements of the spectators, and refined the lowest. DFT tried 2 of its lowest paths, and a lower one may exist. Moves between sites, of the spectators too, are taken to be faster than the step.", "known_errors": ["Against 15 barriers of small molecules on Ru, Rh, Ir and NiAl, derived from measurements (three are those of functionals that match molecular beams, one of them RPBE), the mean absolute error was 0.41 eV (46% of the mean size) in rev-vdW-DF2, 0.50 (55%) in r²SCAN+rVV10, 0.35 (39%) in optB88-vdW and 0.16 (18%) in RPBE. On average rev-vdW-DF2 put the 7 from the gas 0.56 eV (77%) too low, the 5 splittings on the surface 0.29 eV (31%) too low and the 3 recombinations 0.28 eV (22%) too high. In rev-vdW-DF2, 29 differences between them of over 0.2 eV (0.87 on average) were 58% off, and 86% had the right sign. So rev-vdW-DF2 missed our pass mark (0.2 eV and 25%, with differences under 50% off and 85% right in sign). RPBE met it. Trends between faces are barely tested. No measured case had a halogen, a precursor or a large ligand, or was on Mo or a silicide.", "That check is of clean faces. Among spectators only two values were checked, water's binding among O on Ru and CO's barrier to burning among O on Rh (with 0.44 of a layer, against the measured 0.5), and the mean absolute error was 0.18 eV (20% of the mean size) in rev-vdW-DF2, 0.33 (37%) in r²SCAN+rVV10, 0.18 (21%) in optB88-vdW and 0.27 (30%) in RPBE. These are too few for a pass.", "A lower arrangement may exist. A fragment that is no step's reactant has seldom had such a start.", "Of 161 random states and tops on covered faces, a search twice as long from another seed found one lower by over 0.1 eV for 29 (18%), by 1.12 eV at most, and only a higher one for 25. It found one for 1 of the 2 that had none.", "In 14 random cases with no spin in the narrower cells, VASP's r²SCAN+rVV10 gave the saddles' heights over their two ends within 0.008 eV of this program's on average (1.0% of their mean size), and 0.04 eV at worst."], "outcome": "The top is a saddle that was converged on DFT's forces, with a negative curvature along its mode. DFT relaxations from its two sides gave the structures before and after it. Those could stop at 0.05 eV/Å, so either may be a shelf and no true minimum.", "top_above_the_reactants_eV": {"covered": {"rev-vdW-DF2": 1.39, "r²SCAN+rVV10": 1.17, "optB88-vdW": 1.5, "RPBE": 1.86, "range": "0.69 eV, 47% of their mean size (0.33 eV without RPBE)"}, "clean": {"rev-vdW-DF2": 0.1, "r²SCAN+rVV10": 0.06, "optB88-vdW": 0.16, "RPBE": 0.21}}, "top_above_the_free_molecule_eV": {"covered": {"rev-vdW-DF2": 0.24, "r²SCAN+rVV10": -0.19, "optB88-vdW": 0.32, "RPBE": 1.63, "range": "1.82 eV, 306% of their mean size (0.51 eV without RPBE)", "signs": "differ"}, "clean": {"rev-vdW-DF2": -1.01, "r²SCAN+rVV10": -1.28, "optB88-vdW": -0.97, "RPBE": -0.27}}, "top_above_the_products_eV": {"covered": {"rev-vdW-DF2": 1.43, "r²SCAN+rVV10": 1.12, "optB88-vdW": 1.41, "RPBE": 1.74, "range": "0.62 eV, 44% of their mean size (0.31 eV without RPBE)"}, "clean": {"rev-vdW-DF2": 1.12, "r²SCAN+rVV10": 1.23, "optB88-vdW": 1.1, "RPBE": 1.19}}, "reaction_energy_eV": {"covered": {"rev-vdW-DF2": -0.03, "r²SCAN+rVV10": 0.05, "optB88-vdW": 0.09, "RPBE": 0.12, "range": "0.15 eV, of values near zero (0.12 eV without RPBE)", "signs": "too near zero to tell"}, "clean": {"rev-vdW-DF2": -1.01, "r²SCAN+rVV10": -1.17, "optB88-vdW": -0.94, "RPBE": -0.99}}, "rise_of_the_top_from_the_clean_face_eV": {"rev-vdW-DF2": 1.25, "r²SCAN+rVV10": 1.09, "optB88-vdW": 1.28, "RPBE": 1.9, "range": "0.81 eV, 59% of their mean size (0.19 eV without RPBE)", "signs": "agree"}, "rates": {"about": "By transition-state theory, at kT/h over the highest in free energy of the top and the two sides, with no tunnelling, diffusion or count of equivalent paths. Where two fragments meet, a constant is per site, and is to be multiplied by both coverages. The adsorbate's atoms vibrate harmonically on a rigid slab, with imaginary modes and those under 50 cm⁻¹ raised to that, which understates the entropy of what is loosely bound. They leave out the layer's own vibrations and the entropy of its arrangements.", "°C": [200, 300, 400], "forward": {"rev-vdW-DF2_zero_point_change_to_the_top_eV": -0.2, "rev-vdW-DF2_prefactor_over_the_top_at_300_°C_per_s": "1.5e+12", "log10_rate_constant_per_s": {"rev-vdW-DF2": [-0.6, 1.7, 3.3], "r²SCAN+rVV10": [1.8, 3.6, 4.9], "optB88-vdW": [-1.7, 0.7, 2.5], "RPBE": [-5.5, -2.4, -0.2], "range": [7.3, 6.0, 5.1], "range_without_RPBE": [3.5, 2.9, 2.4]}}, "backward": {"rev-vdW-DF2_zero_point_change_to_the_top_eV": -0.09, "rev-vdW-DF2_prefactor_over_the_top_at_300_°C_per_s": "8.3e+12", "log10_rate_constant_per_s": {"rev-vdW-DF2": [-1.4, 1.1, 2.9], "r²SCAN+rVV10": [1.8, 3.8, 5.2], "optB88-vdW": [-1.2, 1.3, 3.1], "RPBE": [-4.7, -1.6, 0.6], "range": [6.5, 5.4, 4.6], "range_without_RPBE": [3.2, 2.7, 2.3]}}, "from_the_gas": {"about": "Of an ideal gas that is trapped at every collision, and then either leaves or takes this step, on 15 sites a nm². It assumes a free way to where the path begins, which may be a ready hole in the layer, so the real chance may be orders of magnitude lower.", "collisions_per_site_and_s_at_10_Pa": [12000.0, 11000.0, 10000.0], "log10_chance_per_collision_if_the_way_in_is_free": {"rev-vdW-DF2": [-6.2, -6.0, -5.7], "r²SCAN+rVV10": [-1.6, -2.2, -2.5], "optB88-vdW": [-7.1, -6.6, -6.3], "RPBE": [-21.1, -18.2, -16.1], "range": [19.5, 16.0, 13.6], "range_without_RPBE": [5.5, 4.4, 3.8]}}}, "in_rev-vdW-DF2": {"apart": {"HCOOH*": "O to 1 Ir", "H*": "H to 2 Ir", "COOH*": "O to 1 Ir; C to 1 Ir"}, "along_the_path": {"before": {"eV_against_the_top_on_the_structures_mesh": -1.02, "parting_C2–H3_Å": 1.1, "bonded": "O to 1 Ir"}, "top": {"eV_against_the_top_on_the_structures_mesh": 0.0, "parting_C2–H3_Å": 1.38, "bonded": "O to 1 Ir; C to 1 Ir; H to 2 Ir"}, "after": {"eV_against_the_top_on_the_structures_mesh": -0.85, "parting_C2–H3_Å": 3.01, "bonded": "O to 1 Ir; C to 1 Ir; H to 2 Ir"}}, "at_the_top": {"bonds_to_the_slab_Å": {"O1–Ir(s)": [2.12], "C2–Ir(s)": [2.26], "H3–Ir(s)": [1.89, 1.92]}, "own_bonds_Å": {"O1–C2": 1.25, "C2–H3": 1.38, "C2–O4": 1.27, "O4–H5": 1.04}, "bader_charge_e": 0.2, "bader_charges_e": {"O1": -0.98, "C2": 1.52, "H3": 0.05, "O4": -1.07, "H5": 0.67}, "work_function_eV": {"the_layer_alone": 7.7, "with_it": 7.44}, "wavenumbers_cm-1": "547i 147 189 200 263 329 625 730 778 815 1066 1241 1347 1586 2531", "to_the_nearest_spectators_Å": ["H5–F(l) 1.49", "C2–F(l) 2.46", "O1–F(l) 2.50"], "structure_Å": "O1 0.00 0.00 1.71; C2 -0.63 1.06 1.50; H3 -0.66 1.58 0.22; O4 -0.84 1.98 2.35; H5 -0.91 2.91 1.89; Ir(s) 0.05 -1.26 0.02; Ir(s) -2.07 0.32 -0.08; Ir(s) -0.63 2.01 -1.62; F(l) -0.62 4.13 1.10; F(l) 1.43 2.31 0.99; F(l) 1.52 -1.95 1.33"}}, "notes": ["On the clean face, the saddle's mode hardly changes the reacting C–H distance, so it's mainly another motion, such as a turn, a slide or an approach to the slab."], "doubts": ["The barrier to getting through the layer from the gas has no estimate here, and may be what limits this step."], "run_times": ["a search for a fragment's layers with the learned potential PET-MAD (98 atoms): 3,313 s on 16 vCPUs (AMD EPYC).", "anneals by molecular dynamics, and relaxations with a learned potential, and not DFT (86 atoms): 99 s on one shared H100.", "relaxations with a learned potential, and not DFT (86 atoms): 2 s on one shared H100.", "rev-vdW-DF2 relaxation of a slab in our DFT code, 5 runs (86 atoms): 66 to 225 s each on 16 vCPUs (AMD EPYC, Intel Xeon).", "rev-vdW-DF2 single point on a slab in our DFT code, with a search for lower electronic states, 3 runs (86 to 91 atoms): 36 to 487 s each on 16 vCPUs (AMD EPYC).", "a search for a fragment's poses with the learned potential PET-MAD (77 atoms): 428 s on 16 vCPUs (AMD EPYC).", "a search for a step's saddles with the learned potential PET-MAD, 2 runs (77 to 91 atoms): 1,259 to 2,663 s each on 16 vCPUs (AMD EPYC).", "a search for a fragment's poses among spectators with the learned potential PET-MAD (91 atoms): 489 s on 16 vCPUs (AMD EPYC).", "rev-vdW-DF2 search for a saddle and its ends in our DFT code, with the learned potential PET-MAD choosing the steps (91 atoms): 1,530 s on 16 vCPUs (AMD EPYC).", "r²SCAN+rVV10 single point on a slab in our DFT code, with a search for lower electronic states, 2 runs (86 to 91 atoms): 172 to 187 s each on 16 vCPUs (AMD EPYC).", "optB88-vdW single point on a slab in our DFT code, with a search for lower electronic states, 2 runs (86 to 91 atoms): 60 to 64 s each on 16 vCPUs (AMD EPYC).", "RPBE single point on a slab in our DFT code, with a search for lower electronic states, 2 runs (86 to 91 atoms): 42 to 53 s each on 16 vCPUs (AMD EPYC).", "rev-vdW-DF2 force constants of an adsorbate by finite differences in our DFT code (91 atoms): 753 s on 16 vCPUs (Intel Xeon)."]}